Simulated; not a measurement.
{"formula": "Y2AgGa", "space_group": "Amm2", "property": "Bader charges", "method": {"name": "r²SCAN, with Bader's analysis of the density", "program": "our DFT code", "known_error": "In our tests on over 100 crystals, our DFT code's and VASP's mean charges of an element differed by 0.01 e in the median, and by about 0.3 e at most, in perchlorates, where our DFT code's match a calculation with all the electrons."}, "notes": ["A Bader charge is not an oxidation state: in a salt it's usually smaller, and in an alloy it also counts how the atoms share the space.", "Our own script averages the atoms' charges, and gives any maximum of the density on a bond between two like atoms of a non-metal or metalloid to those atoms.", "Electrons between the atoms, as in an electride, count as an atom's unless the density has a maximum there."], "caution": "The crystal's structure or ground state is in some doubt; see the notes after the results.", "values": {"mean_charges_e": {"Y": 1.58, "Ag": -1.59, "Ga": -1.56}, "mean_basin_volumes_Å3": {"Y": 17.9, "Ag": 30.8, "Ga": 30.2}}, "structure": {"cell": {"a": 4.54, "b": 3.794, "c": 11.24}, "sites": [["Y", "2a", 0, 0, 0], ["Y", "2b", 0.5, 0, 0.291], ["Ag", "2a", 0, 0, 0.718], ["Ga", "2b", 0.5, 0, 0.5649]], "relaxed_in": "r²SCAN", "starting_structure": "a guess, made by putting other elements into a known structure and scaling its cell"}, "ground_state": {"method": "r²SCAN", "program": "our DFT code", "energy_above_hull_meV_per_atom": 48, "magnetic_order": "ferromagnetic", "kind_of_order_is_decided_in_this_method": false}, "notes_on_the_results": {"notes": ["The remaining notes are on the crystal's structure and ground state.", "Another structure of this formula, one from the Materials Project in space group Fm-3m, lies 26 meV per atom below the crystal.", "The magnetic order is undecided, since the lowest states are too close to rank with confidence. DFT often gives a metal weak moments that the real one lacks, so this one's may not be real."]}, "run_times": {"this_property": ["Our DFT code, r²SCAN single point with Bader charges (4 atoms, 2,160 k-points, spin-polarised): 94 s on 16 vCPUs (Intel Xeon)."]}}